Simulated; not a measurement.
{"formula": "CdBeO2", "space_group": "Pna2_1", "property": "second-order optical susceptibility", "method": {"name": "r²SCAN perturbation theory to third order, for the electrons at low frequency with the ions held", "program": "The DFT code, with our own scripts for the figures over directions", "known_error": "In our tests on 17 crystals with gaps over 1.5 eV in r²SCAN, a main entry was typically 15% from the one measured with infrared light and at worst 3 times it, in NaNO₂, and small entries were far rougher."}, "notes": ["The response has local fields but no excitons, and keeps r²SCAN's own gap, which is about 2.0 eV on its k-mesh, though a mesh can miss the band edges.", "d is half of χ⁽²⁾, in Voigt's notation with x, y and z along a, b and c. Symmetry, and Kleinman's at low frequency, gives the entries that aren't listed, and all change sign in the inverted crystal.", "A powder's d is Kurtz and Perry's root mean square over orientations, which ignores phase matching. The largest d is a size, without its sign.", "The remaining notes are on the crystal's structure and ground state.", "The gap of an oxide of Zn, Cd, In or tetravalent Sn in r²SCAN is often half the real one."], "values": {"powder_d_pm_per_V": 3.37, "largest_d_with_pump_and_harmonic_polarised_alike_pm_per_V": 4.99, "light_polarised_for_that_d": "along c", "d_pm_per_V": {"d33": -4.99, "d31": 4.84, "d32": 0.14}, "refractive_indices_for_light_polarised": {"along a": 2.0, "along b": 2.053, "along c": 2.058}, "miller_ratio_pm_per_V": 0.108}, "structure": {"cell": {"a": 5.225, "b": 6.414, "c": 5.013}, "sites": [["Cd", "4a", 0.0908, 0.1221, 0], ["Be", "4a", 0.0632, 0.6252, 0.0069], ["O", "4a", 0.0272, 0.5759, 0.3282], ["O", "4a", 0.1252, 0.1712, 0.4382]], "relaxed_in": "r²SCAN", "starting_structure": "a calculated one from the Alexandria database"}, "ground_state": {"method": "r²SCAN", "program": "dft", "energy_above_hull_meV_per_atom": 90, "magnetic_order": "none"}, "notes_on_the_results": {"notes": ["Miller's ratio is the powder's d over the cube of the mean linear susceptibility. The run bounds its own numerical error at 0.01 pm/V in an entry of d."]}, "run_times": {"this_property": ["r²SCAN DFPT Raman tensors and χ⁽²⁾ with their ground state (16 atoms, 100 k-points, 180-point k-mesh for the density and further k-points of its own for the field's response): 4.5 min on 16 vCPUs (Intel Xeon)."]}}